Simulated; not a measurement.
{"formula": "Sc2Zr8O19", "space_group": "P-4m2", "property": "quasiparticle band gap", "method": {"name": "G₀W₀ from r²SCAN, without phonons or spin–orbit coupling, but for the values that name the coupling", "program": "dft", "known_error": "In our tests on 47 oxides of early transition metals, G₀W₀ from r²SCAN was nearly always too wide: by 0.3 eV on average against ten band gaps, and by 1.2 against 37 edges of absorption. With Ti, V or Cr that is probably partly because our basis is incomplete."}, "notes": ["For the gap with spin–orbit coupling, each band edge is moved as the coupling moves it in r²SCAN.", "Excitons absorb light below this gap: by some tens of meV in a covalent semiconductor, by up to several tenths of an eV in an oxide, and by 1 to 4 eV where molecular ions or separate groups, such as NO₂⁻ or VO₄³⁻, hold them.", "The DFT code gives the quasiparticle levels, and our own scripts extrapolate them in plane waves and k-points and interpolate them onto a denser mesh of k-points."], "structure": {"cell": {"a": 3.597, "c": 25.477}, "sites": [["Sc", "2g", 0, 0.5, 0.4479], ["Zr", "2g", 0, 0.5, 0.05], ["Zr", "2g", 0, 0.5, 0.2519], ["Zr", "2g", 0, 0.5, 0.6458], ["Zr", "2g", 0, 0.5, 0.8495], ["O", "1a", 0, 0, 0], ["O", "1b", 0.5, 0.5, 0], ["O", "1c", 0.5, 0.5, 0.5], ["O", "2e", 0, 0, 0.1048], ["O", "2e", 0, 0, 0.2091], ["O", "2e", 0, 0, 0.313], ["O", "2e", 0, 0, 0.4172], ["O", "2f", 0.5, 0.5, 0.0962], ["O", "2f", 0.5, 0.5, 0.1939], ["O", "2f", 0.5, 0.5, 0.2934], ["O", "2f", 0.5, 0.5, 0.3942]], "relaxed_in": "r²SCAN", "starting_structure": "a calculated one from the Alexandria database"}, "values": {"band_gap_eV": 4.73, "gap_type": "indirect", "valence_top_at": "Γ", "conduction_bottom_at": "A", "least_direct_gap_eV": 4.84, "least_direct_gap_at": "A", "numerical_error_eV": 0.1, "quasiparticle_weight_at_valence_top": 0.77, "quasiparticle_weight_at_conduction_bottom": 0.81, "gap_between_the_same_states_in_r²SCAN_eV": 3.06, "gap_between_the_same_states_with_bare_exchange_eV": 13.5, "band_gap_with_spin_orbit_eV": 4.73, "least_direct_gap_with_spin_orbit_eV": 4.84}, "ground_state": {"method": "r²SCAN", "program": "dft", "energy_above_hull_meV_per_atom": 77, "band_gap_eV": 3.05, "magnetic_order": "none"}, "notes_on_the_results": {"notes": ["On 64 k-points, with the screening and the empty bands cut off at 100 eV, G₀W₀'s gap is an unconverged 4.22 eV. Extrapolating the mesh, from 25 and 64 points, changes that by 0.00 eV. Extrapolating the basis, by runs with harder PAW files and cutoffs of up to 260 eV on a coarser mesh, and by a remainder that is fitted to higher cutoffs in small cells, changes it by +0.52 eV. The numerical error is about ±0.10 eV, mostly from the basis.", "Spin–orbit coupling changes r²SCAN's gap by under 0.02 eV."]}, "run_times": {"this_property": ["G₀W₀@r²SCAN quasiparticle energies with their ground state (29 atoms, 9 k-points, 865 bands, 100 eV screening cutoff): 2.5 min on 4 vCPUs (Intel Xeon).", "G₀W₀@r²SCAN quasiparticle energies with their ground state, 3 runs (29 atoms): from 42 s (9 k-points, 921 bands, 105 eV screening cutoff) to 2.4 min (9 k-points, 1,703 bands, 165 eV screening cutoff) on 16 vCPUs (AMD EPYC), summing to 4.2 min.", "G₀W₀@r²SCAN quasiparticle energies with their ground state, 2 runs (29 atoms): 2.5 min (64 k-points, 865 bands, 100 eV screening cutoff) and 4.8 min (9 k-points, 3,254 bands, 260 eV screening cutoff) on 60 vCPUs (AMD EPYC).", "r²SCAN single point with band energies, 3 runs (29 atoms, 49 k-points): from 10 s (bands at 1 k-point) to 50 s (bands at 7 k-points) on 4 vCPUs (Intel Xeon), summing to 94 s.", "r²SCAN+SOC single point with band energies (29 atoms, 49 k-points, with a search for the band edges over many further k-points): 39 s on 16 vCPUs (AMD EPYC).", "Together these used 8.9 vCPU-hours."]}}